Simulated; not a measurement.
{"formula": "RbCeCoF6", "space_group": "Imma", "property": "a calculation that gave no result", "of": {"calculation": "magnetocrystalline anisotropy", "settings": {"functional": "r2SCAN", "self-consistent": false}}, "method": {"name": "magnetocrystalline anisotropy, for the crystal as relaxed in r²SCAN+U (U = 1 eV on Ce and 2.3 eV on Co)", "program": "dft"}, "notes": ["The remaining notes are on the crystal's structure and ground state.", "In our tests on five chlorides and bromides, the gap in r²SCAN with a U was up to 1.5 eV too narrow. We have tested no fluoride, whose gap may be several eV too narrow.", "r²SCAN+U can choose the wrong magnetic order, or give one to a crystal that really has none."], "caution": "The crystal's structure or ground state is in some doubt; see the notes after the results.", "structure": {"cell": {"a": 7.341, "b": 7.896, "c": 10.307}, "sites": [["Rb", "4e", 0, 0.25, 0.583], ["Ce", "4a", 0, 0, 0], ["Co", "4c", 0.25, 0.25, 0.25], ["F", "4e", 0, 0.25, 0.1577], ["F", "4e", 0, 0.25, 0.8778], ["F", "16j", 0.2251, 0.0645, 0.3839]], "relaxed_in": "r²SCAN+U (U = 1 eV on Ce and 2.3 eV on Co)", "starting_structure": "a calculated one from the Alexandria database"}, "ground_state": {"method": "r²SCAN+U", "program": "dft", "energy_above_hull_meV_per_atom": 85, "magnetic_order": "antiferromagnetic", "kind_of_order_is_decided_in_this_method": false}, "notes_on_the_results": {"notes": ["The anisotropy is not settled, since the spins' response to spin–orbit coupling comes out unstable. An unstable response may be the method's fault, or the calculated collinear order may be no minimum.", "The remaining notes are on the crystal's structure and ground state.", "The magnetic order is undecided, since the lowest states are too close to rank with confidence."]}, "run_times": {"this_calculation": ["r²SCAN single point with force-theorem magnetic anisotropy, with its SCF unconverged (18 atoms, 3×3×3 k-mesh, spin-polarised): 90 s on 16 vCPUs (Intel Xeon).", "r²SCAN single point with force-theorem magnetic anisotropy, stopped by an error, 2 runs (18 atoms, 3×3×3 k-mesh, spin-polarised): 2.6 to 4.3 min each on 16 vCPUs (Intel Xeon).", "Together these used 2.3 vCPU-hours."]}}